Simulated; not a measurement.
{"formula": "CaLa5Y4", "space_group": "P4/mmm", "property": "Bader charges", "method": {"name": "r²SCAN, with Bader's analysis of the density", "program": "our DFT code", "known_error": "In our tests on over 100 crystals, our DFT code's and VASP's mean charges of an element differed by 0.01 e in the median, and by about 0.3 e at most, in perchlorates, where our DFT code's match a calculation with all the electrons."}, "notes": ["Sites are numbered by element in the order of the structure's list, and are given only where an element's atoms differ by 0.05 e or more.", "A Bader charge is not an oxidation state: in a salt it's usually smaller, and in an alloy it also counts how the atoms share the space.", "Our own script averages the atoms' charges, and gives any maximum of the density on a bond between two like atoms of a non-metal or metalloid to those atoms.", "The remaining notes are on the crystal's structure and ground state.", "r²SCAN can give a metal moments that are too large, or that the real one lacks, and can choose the wrong order."], "caution": "Some of these results are doubtful; see the notes after them.", "values": {"mean_charges_e": null}, "structure": {"cell": {"a": 3.773, "c": 26.046}, "sites": [["Ca", "1a", 0, 0, 0], ["La", "1d", 0.5, 0.5, 0.5], ["La", "2h", 0.5, 0.5, 0.1106], ["La", "2h", 0.5, 0.5, 0.3046], ["Y", "2g", 0, 0, 0.2066], ["Y", "2g", 0, 0, 0.4024]], "relaxed_in": "r²SCAN", "starting_structure": "a calculated one from the Alexandria database"}, "ground_state": {"method": "r²SCAN", "program": "our DFT code", "energy_above_hull_meV_per_atom": 22, "magnetic_order": "ferrimagnetic"}, "notes_on_the_results": {"notes": ["A run for this analysis departs from the ground state's: a moment differs by 0.28 μB. So one of the two isn't converged, or they are in different states. For that reason its figures, which follow, don't count as the crystal's values.", "Bader charges, in e, as each element's mean: Ca +0.85, La −0.16 and Y +0.01.", "The density has maxima away from the nuclei, whose 0.10 electrons per formula unit belong to no atom.", "Where an element's atoms differ, their charges by site are: La1 +0.03, La2 −0.44, La3 +0.03, Y1 +0.01 to +0.07 and Y2 −0.08 to +0.03.", "The atoms' regions have mean volumes, in Å³, of: Ca 24.2, La 41.5 and Y 34.5.", "The remaining notes are on the crystal's structure and ground state.", "In its magnetic order, a distortion shifts atoms by up to 0.03 Å, which is averaged out in the structure that is given."]}, "run_times": {"this_property": ["Our DFT code, r²SCAN single point with Bader charges, 2 runs (20 atoms, 128 k-points, spin-polarised): 16 to 32 min each on 32 vCPUs (AMD EPYC).", "Our DFT code, r²SCAN single point with Bader charges, with its SCF unconverged (20 atoms, 128 k-points, spin-polarised): 14 min on 16 vCPUs (AMD EPYC).", "Together these used 29 vCPU-hours."]}}